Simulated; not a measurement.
{"formula": "RbLiSnS2", "space_group": "C2/m", "property": "orbital make-up of the electronic states", "method": {"name": "r²SCAN+rVV10, with Löwdin's projections of the states", "program": "our DFT code", "known_error": "In our tests on 61 crystals, our DFT code and VASP agreed within 0.05 eV on a centre and 1 point on a share nine times in ten, but another choice of orbitals often changes a share by 10 to 60% of itself, and typically moves a centre by 0.1 eV, or by 0.3 for an early metal's d and 0.7 for a metal's p."}, "notes": ["Our DFT code projects the states on free atoms' orbitals, made orthogonal by Löwdin's method, and our own script averages over energy, so counts and shares are approximate.", "A shell's centre is the mean energy of the middle 80% of its filled states, over all its element's atoms, and its marks are the means around their 10% and 90% points. Its count includes its share of the bonds, so a formally empty shell has one too.", "Energies are from the valence-band top, and states are counted down to −17 eV. A shell may have gaps between its marks, so its centre is a mean and needn't be a level. Weight in a distant band can pull a mark far out, and the centre too.", "The shares of the highest filled and the lowest empty state are means over any states that are degenerate with them. Those within 0.3 eV can differ, since a flatter band nearby can outweigh that state.", "The rest of the states lies in shells that aren't named, such as most elements' outer s, or in no orbital, as between the atoms. Most metals' empty p shells aren't projected on, so their neighbours' counts and shares take in part of that weight.", "These states are calculated without spin–orbit coupling, which would split Rb 4p and Sn 5p.", "The remaining notes are on the crystal's structure and ground state.", "The gap in r²SCAN+rVV10 is typically 20 to 30% too narrow, by our tests."], "caution": "The crystal's structure or ground state is in some doubt; see the notes after the results.", "structure": {"cell": {"a": 15.264, "b": 3.972, "c": 9.264, "beta": 107.07}, "sites": [["Rb", "4i", 0.1399, 0, 0.2545], ["Li", "4i", 0.2022, 0, 0.9082], ["Sn", "4i", 0.4343, 0, 0.3167], ["S", "4i", 0.1637, 0, 0.6321], ["S", "4i", 0.3653, 0, 1.0339]], "relaxed_in": "r²SCAN+rVV10", "starting_structure": "a calculated one from the Alexandria database"}, "values": {"filled_shells": {"Rb 4p": {"electrons_per_atom": 6.0, "centre_eV": -10.94, "lower_mark_eV": -11.3, "upper_mark_eV": -10.8}, "Sn 5s": {"electrons_per_atom": 1.7, "centre_eV": -5.6, "lower_mark_eV": -10.2, "upper_mark_eV": -0.5}, "Sn 5p": {"electrons_per_atom": 2.0, "centre_eV": null, "lower_mark_eV": null, "upper_mark_eV": -0.6}, "S 3p": {"electrons_per_atom": 5.0, "centre_eV": -2.02, "lower_mark_eV": -4.2, "upper_mark_eV": -0.7}}, "shares_within_0.3_eV_of_the_valence_band_top_percent": {"S 3p": 58, "Sn 5s": 19, "Sn 5p": 18, "the rest": 5}, "shares_within_0.3_eV_of_the_conduction_band_bottom_percent": {"Sn 5p": 45, "S 3p": 13, "Sn 5s": 9, "the rest": 33}, "shares_of_the_highest_filled_state_percent": {"S 3p": 64, "Sn 5p": 15, "Sn 5s": 15, "the rest": 5}, "shares_of_the_lowest_empty_state_percent": {"Sn 5p": 45, "Sn 5s": 9, "S 3p": 8, "the rest": 38}}, "ground_state": {"method": "r²SCAN+rVV10", "program": "our DFT code", "energy_above_hull_meV_per_atom": 30, "magnetic_order": "none"}, "notes_on_the_results": {"notes": ["Part of Sn 5p lies far down, among the s bands, which pull its lower mark down to −11.6 eV, and can pull its centre too, which comes out at −3.46 eV, so neither is given as a value.", "The highest energy at which Rb 4p holds most of the states is −10.69 eV, and the next band begins 3.55 eV above that.", "The remaining notes are on the crystal's structure and ground state.", "The crystal's relaxation moved far from the starting structure."]}, "run_times": {"this_property": ["Our DFT code, r²SCAN+rVV10 single point with density of states (10 atoms, 147 k-points, 1,575-point k-mesh for the density of states): 49 s on 16 vCPUs (Intel Xeon)."]}}